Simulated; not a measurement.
{"formula": "Ho3Rh9Sn3Si2", "space_group": "P-62m", "property": "Bader charges", "method": {"name": "r²SCAN, with Bader's analysis of the density", "program": "our DFT code", "known_error": "In our tests on ten compounds of lanthanides with 4f in the core, our DFT code's charge on the lanthanide was 0.03 to 0.08 e higher than VASP's, and no other element's differed by more."}, "notes": ["Sites are numbered by element in the order of the structure's list, and are given only where an element's atoms differ by 0.05 e or more.", "A Bader charge is not an oxidation state: in a salt it's usually smaller, and in an alloy it also counts how the atoms share the space.", "Our own script averages the atoms' charges, and gives any maximum of the density on a bond between two like atoms of a non-metal or metalloid to those atoms.", "Electrons between the atoms, as in an electride, count as an atom's unless the density has a maximum there.", "The values leave out spin–orbit coupling.", "The remaining notes are on the crystal's structure and ground state.", "Ho is calculated as trivalent, with its 4f electrons held in the core, so their moment and levels are left out. Its PAW file is pslibrary's, regenerated with an added f projector that was set by agreement with VASP.", "The ground state's values with spin–orbit coupling are our DFT code's without it, plus the changes that VASP finds in r²SCAN, since our DFT code can't add it with our PAW files that hold 4f electrons in the core."], "values": {"mean_charges_e": {"Ho": 1.65, "Rh": -0.87, "Sn": 0.51, "Si": 0.68}, "charges_of_unlike_sites_e": {"Rh1": -0.75, "Rh2": -0.93}, "mean_basin_volumes_Å3": {"Ho": 14.7, "Rh": 18.7, "Sn": 16.9, "Si": 10.7}}, "structure": {"cell": {"a": 9.721, "c": 3.476}, "sites": [["Ho", "3f", 0.3991, 0, 0], ["Rh", "3g", 0.1651, 0, 0.5], ["Rh", "6k", 0.1843, 0.7015, 0.5], ["Sn", "3f", 0.7598, 0, 0], ["Si", "2c", "1/3", "2/3", 0]], "relaxed_in": "r²SCAN", "starting_structure": "a calculated one from the Materials Project"}, "ground_state": {"method": "r²SCAN", "program": "our DFT code", "energy_above_hull_meV_per_atom": 0, "magnetic_order_without_4f_moments": "none"}, "run_times": {"this_property": ["Our DFT code, r²SCAN single point with Bader charges (17 atoms, 350 k-points): 91 s on 4 vCPUs (AMD EPYC)."]}}